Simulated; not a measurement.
{"series": "SiH3N(CH3)2* → N(CH3)2* + SiH3* on tetragonal MoSi₂(112)", "what_changes": "the layer that covers the face", "about": "These values are gathered from the members' own records, and the series may have further members that aren't given here. A pair of members is compared in the methods that have both. The methods disagree on it if two put it in opposite orders, each by more than any stated margin, and it's otherwise too close to tell if one is within that margin. Signs are counted likewise. A percentage is null where the mean size is within the margin. Agreement between methods doesn't show that they're right.", "quantities": [{"quantity": "the top above the free molecule, in eV", "methods_and_checks": ["Plane-wave PAW DFT. rev-vdW-DF2 made the structures and vibrations, from starts that learned potentials proposed, and r²SCAN+rVV10, optB88-vdW and RPBE are single points on those structures. optB88-vdW is close kin to rev-vdW-DF2, so their agreement shows little. RPBE has no dispersion, so it binds large fragments too weakly, to the slab and to each other. A star marks what is adsorbed. Energies are electronic, with no zero-point energy unless they say so. PET-MAD ran with D3 dispersion. A covered cell keeps its whole layer, and no barrier to getting through that is counted. Against 15 barriers of small molecules on Ru, Rh, Ir and NiAl, derived from measurements (three are those of functionals that match molecular beams, one of them RPBE), the mean absolute error was 0.41 eV (46% of the mean size) in rev-vdW-DF2, 0.50 (55%) in r²SCAN+rVV10, 0.35 (39%) in optB88-vdW and 0.16 (18%) in RPBE. On average rev-vdW-DF2 put the 7 from the gas 0.56 eV (77%) too low, the 5 splittings on the surface 0.29 eV (31%) too low and the 3 recombinations 0.28 eV (22%) too high. In rev-vdW-DF2, 29 differences between them of over 0.2 eV (0.87 on average) were 58% off, and 86% had the right sign. So rev-vdW-DF2 missed our pass mark (0.2 eV and 25%, with differences under 50% off and 85% right in sign). RPBE met it. Trends between faces are barely tested. No measured case had a halogen, a precursor or a large ligand, or was on Mo or a silicide. That check is of clean faces. Among spectators only two values were checked, water's binding among O on Ru and CO's barrier to burning among O on Rh (with 0.44 of a layer, against the measured 0.5), and the mean absolute error was 0.18 eV (20% of the mean size) in rev-vdW-DF2, 0.33 (37%) in r²SCAN+rVV10, 0.18 (21%) in optB88-vdW and 0.27 (30%) in RPBE. These are too few for a pass."], "members": [{"member": "none", "rev-vdW-DF2": -0.84, "r²SCAN+rVV10": -0.88, "optB88-vdW": -0.83, "RPBE": 0.19}, {"member": "C6H6*, 3 in the cell, or 1.8 a nm² (C6H6 is benzene, C6H6)", "note": "Its own record lists doubts.", "rev-vdW-DF2": 0.25, "r²SCAN+rVV10": 0.28, "optB88-vdW": 0.29, "RPBE": 1.78}, {"member": "(CH3)3CN*, 4 in the cell, or 2.4 a nm²", "note": "The reactants are still whole on both sides of this saddle, so it only changes how they're bound.", "rev-vdW-DF2": 0.86, "r²SCAN+rVV10": 0.74, "optB88-vdW": 0.8, "RPBE": 2.47}, {"member": "(Cp)*, 6 in the cell, or 3.6 a nm² (Cp is cyclopentadienyl, C5H5)", "note": "Its own record lists doubts. ", "rev-vdW-DF2": 1.07, "r²SCAN+rVV10": 1.03, "optB88-vdW": 1.0, "RPBE": 2.89}, {"member": "N(CH3)2*, 5 in the cell, or 4.0 a nm²", "note": "The reactants are still whole on both sides of this saddle, so it only changes how they're bound. Its own record lists doubts.", "rev-vdW-DF2": 1.32, "r²SCAN+rVV10": 1.15, "optB88-vdW": 1.34, "RPBE": 3.58}, {"member": "I*, 7 in the cell, or 5.6 a nm²", "note": "Its own record lists doubts. ", "r²SCAN+rVV10": 0.81, "optB88-vdW": 0.98, "RPBE": 3.18}, {"member": "Br*, 8 in the cell, or 6.5 a nm²", "note": "Its own record lists doubts. ", "rev-vdW-DF2": 1.37, "r²SCAN+rVV10": 1.45, "optB88-vdW": 1.28, "RPBE": 3.65}, {"member": "CO*, 10 in the cell, or 8.1 a nm²", "note": "Its own record lists doubts. ", "r²SCAN+rVV10": 0.94, "optB88-vdW": 1.22, "RPBE": 3.06}, {"member": "Cl*, 10 in the cell, or 8.1 a nm²", "note": "Its own record lists doubts. ", "rev-vdW-DF2": 2.63, "r²SCAN+rVV10": 2.92, "optB88-vdW": 2.72, "RPBE": 4.79}, {"member": "O*, 15 in the cell, or 12.1 a nm²", "note": "Its own record lists doubts. ", "rev-vdW-DF2": -0.14, "r²SCAN+rVV10": -0.11, "optB88-vdW": -0.31, "RPBE": 1.23}, {"member": "F*, 18 in the cell, or 14.5 a nm²", "note": "Its own record lists doubts. ", "rev-vdW-DF2": 2.04, "r²SCAN+rVV10": 2.04, "optB88-vdW": 1.91, "RPBE": 4.07}, {"member": "Si*, 21 in the cell, or 16.9 a nm²", "note": "Its own record lists doubts. ", "rev-vdW-DF2": -0.73, "r²SCAN+rVV10": -0.79, "optB88-vdW": -0.85, "RPBE": 0.27}, {"member": "Mo*, 24 in the cell, or 19.4 a nm²", "note": "Its own record lists doubts. ", "rev-vdW-DF2": -2.44, "r²SCAN+rVV10": -2.69, "optB88-vdW": -2.19, "RPBE": -1.13}]}]}